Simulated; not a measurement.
{"formula": "IrAs2", "space_group": "P2_1/c", "property": "relaxed structure and ground state", "method": {"name": "r²SCAN+D3", "program": "dft", "in_general": "The crystal is relaxed with density functional theory in a plane-wave PAW code, using r²SCAN+D3, with spin. That is r²SCAN, a meta-GGA functional, with the D3(BJ) correction for dispersion forces. DFT starts from a learned potential's guess (PET-MAD or PET-OMat) where that lies near the starting structure, and from the starting structure too where the guess goes far. A few collinear magnetic orders are tried wherever a moment survives, and the relaxation keeps the starting symmetry unless such an order lowers it. All this is at 0 K, for perfectly ordered crystals, without zero-point energy, spin–orbit coupling or a Hubbard U. D3 adds an attraction between pairs of atoms, whose strength goes by their elements and their numbers of neighbours. It is used with Becke–Johnson damping and without its three-body term. D4 has one, but its pair terms differ too, since they depend on charges and have other fitted numbers. In the binding between layers, chains or molecules, that difference outweighed the triples in about half of 38 crystals that we compared. For some elements the pairs' strength can change abruptly with the number of neighbours, which put steps of up to 75 meV per atom in the energies of their measured crystals as we scaled the cells. Such steps turned up with Cr, Mn, Fe, Co, Ni, Ge, Mo, Tc, Ru, Pd, In, Sn, W, Re, Tl and Pb, though seldom with some of them."}, "structure": {"cell": {"a": 6.06, "b": 6.072, "c": 6.162, "beta": 112.97}, "sites": [["Ir", "4e", 0.2276, 0.0003, 0.2082], ["As", "4e", 0.1619, 0.1291, 0.8154], ["As", "4e", 0.3454, 0.6258, 0.1262]], "relaxed_in": "r²SCAN+D3", "starting_structure": "a measured one from the Crystallography Open Database", "before_relaxation": {"space_group": "P2_1/c", "cell": {"a": 6.055, "b": 6.072, "c": 6.159, "beta": 113.2}, "sites": [["Ir", "4e", 0.218, 0, 0.207], ["As", "4e", 0.162, 0.134, 0.818], ["As", "4e", 0.349, 0.625, 0.13]]}}, "values": {"volume_Å3_per_atom": 17.4, "density_g_per_cm3": 10.88, "formation_energy_eV_per_atom": -0.576, "band_gap_eV": 0.92, "least_direct_gap_eV": 1.25, "magnetic_order": "none"}, "measured": ["Measured at an unlisted temperature: a = 6.055 Å, b = 6.072 Å, c = 6.159 Å and β = 113.20° (Acta Chemica Scandinavica, 1971; COD 9009907). The relaxed volume is 0.3% larger. In the measured cell, the relaxed fractional coordinates put every atom within 0.06 Å of its measured place."], "notes_on_the_results": {"notes": ["Relaxed IrAs₂: space group P2_1/c, 12 atoms in the primitive cell, 17.40 Å³ per atom, 10.88 g/cm³", "Neighbours: Ir has 6 As at 2.42 to 2.51 Å and 1 Ir at 2.94 Å [IrAs₆ octahedron, angles 81 to 105°]. As1 has 3 Ir (2 at 2.42 and 1 at 2.44 Å) and 1 As at 2.45 Å. As2 has 1 As at 2.45 Å and 3 Ir (1 at 2.49, 1 at 2.50 and 1 at 2.51 Å).", "Formation energy: −0.576 eV per atom, from fcc Ir (space group Fm-3m) and grey As (space group R-3m).", "Magnetism: no moments survive from a start with parallel spins.", "Band gap (r²SCAN+D3): 0.92 eV, indirect, from the zone-boundary point k = (0.5, 0, 0) to Γ. The least direct gap is 1.25 eV, at a point near k = (0.43, 0.48, −0.55). Here k is in the reciprocal axes of the conventional cell."]}, "run_times": {"this_calculation": ["r²SCAN+D3 single point, 2 runs (12 atoms): 32 s (180 k-points) and 44 s (48 k-points, spin-polarised) on 4 vCPUs (Intel Xeon).", "r²SCAN+D3 relaxation (12 atoms, 96 k-points, 8 steps): 11 s on 16 vCPUs (AMD EPYC).", "r²SCAN+D3 single point with band energies, 2 runs (12 atoms, 5×5×5 k-mesh): 9 s (bands at 54 k-points) and 10 s (bands at 193 k-points) on 16 vCPUs.", "r²SCAN+D3 single point with band energies, 4 runs (12 atoms, 5×5×5 k-mesh): from 21 s (bands at 9 k-points) to 56 s (bands at 17 k-points) on 4 vCPUs (Intel Xeon), summing to 2.2 min.", "s-dftd3, D3 dispersion energies at several volumes (12 atoms): 1 s on 4 vCPUs (AMD EPYC).", "Together these used 22 vCPU-minutes."]}}